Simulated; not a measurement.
{"formula": "Sr5Sn2", "space_group": "Ibam", "property": "electric field gradients and quadrupole couplings", "method": {"name": "r²SCAN", "program": "dft", "known_error": "In our tests on 74 crystals, none a known magnet or with a U, 83 quadrupole couplings lay typically 10% from the measured ones, but small ones can be far off, and in four salts with nearly degenerate d orbitals Fe's Mössbauer splittings were mostly 1.6 to 3 times too large."}, "notes": ["The gradients are for atoms at rest. Vzz is the tensor's principal value of largest size. A coupling is the size of eQVzz/h, for the isotope's tabulated quadrupole moment Q (Stone, IAEA, INDC(NDS)-0833, 2021). A site's number counts its element's sites in the structure's order.", "Spin–orbit coupling is left out, which can move the gradients at and beside Sn. In our tests it moved some heavy elements' by next to nothing, and Bi's in Bi₂Se₃ by over half.", "The gradients are those of the magnetic state, whose order, uneven filling of the orbitals or slight distortion can give a site a gradient or an asymmetry that the structure's symmetry forbids. Where it makes a site's atoms differ, the largest is given. An NQR line leaves out the hyperfine field of that order, which would split it."], "caution": "Some of these results are doubtful; see the notes after them.", "values": {"sites": {"Sr1": {"Vzz_1e21_V_per_m2": -1.05, "asymmetry": 0.34, "Vzz_axis": "along a", "isotope": "87Sr", "quadrupole_coupling_size_MHz": 7.71, "highest_NQR_line_MHz": 1.27}, "Sr2": {"Vzz_1e21_V_per_m2": -3.38, "asymmetry": 0.47, "Vzz_axis": "at 41° to its shortest bond (to Sn)", "isotope": "87Sr", "quadrupole_coupling_size_MHz": 24.9, "highest_NQR_line_MHz": 4.08}, "Sr3": {"Vzz_1e21_V_per_m2": 4.12, "asymmetry": 0.91, "Vzz_axis": "at 87° to its shortest bond (to Sn)", "isotope": "87Sr", "quadrupole_coupling_size_MHz": 30.4, "highest_NQR_line_MHz": 4.71}, "Sn": {"Vzz_1e21_V_per_m2": -3.4, "asymmetry": 0.5}}}, "structure": {"cell": {"a": 8.972, "b": 16.356, "c": 7.4}, "sites": [["Sr", "4a", 0, 0, 0.25], ["Sr", "8g", 0, 0.2267, 0.25], ["Sr", "8j", 0.1515, 0.4182, 0], ["Sn", "8j", 0.2209, 0.6286, 0]], "relaxed_in": "r²SCAN", "starting_structure": "a calculated one from the Alexandria database"}, "ground_state": {"method": "r²SCAN", "program": "dft", "energy_above_hull_meV_per_atom": 84, "magnetic_order": "antiferromagnetic"}, "notes_on_the_results": {"notes": ["At Sn, a coarser mesh of k-points may change the gradient by up to a quarter, or by 0.04 × 10²¹ V/m² where it is small.", "Where the asymmetry is near 1, Vzz's sign and axis say little.", "The remaining notes are on the crystal's structure and ground state.", "Another structure of this formula, one from Alexandria in space group C2/c, lies 29 meV per atom below the crystal.", "DFT often gives a metal weak moments that the real one lacks, so this one's may not be real."]}, "run_times": {"this_property": ["r²SCAN single point with electric field gradients, 2 runs (28 atoms, spin-polarised): 55 s (48 k-points) and 2.2 min (108 k-points) on 16 vCPUs (Intel Xeon)."]}}